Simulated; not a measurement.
{"formula": "Sc7Cu2Te2", "space_group": "Imm2", "property": "plasma frequency and Fermi velocity", "method": {"name": "r²SCAN", "program": "The DFT code and BoltzTraP2 26.3.1", "known_error": "In our tests on 28 metals, its plasma frequencies missed the measured ones by 13% in the median and were mostly too high, most of all in the magnets Fe and FeSn, at 1.7 and 2.6 times the measured."}, "notes": ["BoltzTraP2 interpolated the bands from 372 irreducible k-points. The sums over the Fermi surface are at 300 K, without spin–orbit coupling. The plasma frequency is Drude's, unscreened. All electrons are taken to have one mean free path λ, which isn't calculated. Correlations that make electrons heavier are left out.", "These are the figures of the magnetic order that is given, and can change much with that order."], "caution": "The crystal's structure or ground state is in some doubt; see the notes after the results.", "structure": {"cell": {"a": 3.78, "b": 14.241, "c": 9.035}, "sites": [["Sc", "2a", 0, 0, 0], ["Sc", "4d", 0, 0.1314, 0.4133], ["Sc", "4d", 0, 0.3135, 0.6217], ["Sc", "4d", 0, 0.3546, 0.2652], ["Cu", "4d", 0, 0.2345, 0.9313], ["Te", "2a", 0, 0, 0.6639], ["Te", "2b", 0, 0.5, 0.7613]], "relaxed_in": "r²SCAN", "starting_structure": "a calculated one, made by putting other elements into a structure from the Materials Project or the Crystallography Open Database and relaxing it with the learned potential PET-OMat"}, "values": {"plasma_frequency_eV": 2.19, "rms_fermi_velocity_1e5_m_per_s": 2.33, "resistivity_times_mean_free_path_1e-16_ohm_m2": 25.9, "lowest_plasma_frequency_eV": 1.07, "highest_plasma_frequency_eV": 3.46, "resistivity_times_mean_free_path_along_best_axis_1e-16_ohm_m2": 11.3, "resistivity_times_mean_free_path_along_worst_axis_1e-16_ohm_m2": 77.6, "spin_polarisation_of_current_percent": 16}, "ground_state": {"method": "r²SCAN", "program": "dft", "energy_above_hull_meV_per_atom": 18, "magnetic_order": "ferromagnetic", "kind_of_order_is_decided_in_this_method": false}, "notes_on_the_results": {"notes": ["The plasma frequency is 3.46 eV along a, 1.11 along b and 1.07 along c, with a root mean square of 2.19.", "The resistivity times λ is 11.3 × 10⁻¹⁶ Ω m² along a, 70.7 along b and 77.6 along c, with a harmonic mean of 25.9.", "The mean plasma frequency is 1.67 eV for the majority spin and 1.41 eV for the minority spin, which add in squares. In these sums the two spins have 0.45 and 0.29 states per eV and atom, with root-mean-square velocities of 2.29 and 2.40 × 10⁵ m/s. With one relaxation time, the current's spin polarisation is 16%, in favour of the majority spin.", "The remaining notes are on the crystal's structure and ground state.", "The magnetic order is undecided, since the lowest states are too close to rank with confidence. DFT often gives a metal weak moments that the real one lacks, so this one's may not be real."]}, "run_times": {"this_property": ["r²SCAN single point with band energies, 5 runs (11 atoms, 540 k-points, spin-polarised): from 77 s (bands at 154 k-points) to 2.0 min (bands at 320 k-points) on 16 vCPUs (AMD EPYC), summing to 7.6 min.", "BoltzTraP2, band interpolation and Boltzmann transport, 3 runs (11 atoms, 18 bands): from 6 s (60 irreducible k-points) to 6 s (372 irreducible k-points) on 4 vCPUs (Intel Xeon), summing to 18 s.", "Together these used 2.0 vCPU-hours."]}}